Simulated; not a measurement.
{"formula": "YCuSc4S8", "space_group": "R3m", "property": "Pockels effect", "method": {"name": "r²SCAN perturbation theory for χ⁽²⁾, the Raman tensors, the Born charges and the vibrations at Γ, in a clamped cell at 0 K and at low optical frequency", "program": "The DFT code, with our own scripts for combining those by Veithen, Gonze and Ghosez's formula", "known_error": "In our tests on three crystals whose gaps in r²SCAN are under 1.5 eV, CdSe's r was 0.9 times the measured one, GaAs's 1.4 times, and CuCl's had the wrong sign."}, "notes": ["r is in Voigt's notation, with x along a and z along c. Symmetry gives the entries that aren't listed, and all change sign in the inverted crystal.", "Each largest value is over all polarisations of the light and directions of the field. The field's sense, which isn't given, is the one that makes r positive, and its parts' signs follow that.", "A field E changes the refractive index n by −n³rE/2.", "Copper's filled 3d levels lie too high in r²SCAN, which often makes the gap far too narrow, so the electrons' response may be several times too large.", "The remaining notes are on the crystal's structure and ground state.", "r²SCAN puts Cu's and Ag's filled d levels too high, so such a compound's gap is typically 0.6 to 1.1 eV too narrow, and can close."], "structure": {"cell": {"a": 7.514, "c": 18.764}, "sites": [["Y", "3a", 0, 0, 0], ["Cu", "3a", 0, 0, 0.3724], ["Sc", "3a", 0, 0, 0.6245], ["Sc", "9b", 0.1744, 0.8256, 0.8285], ["S", "3a", 0, 0, 0.243], ["S", "3a", 0, 0, 0.7562], ["S", "9b", 0.1652, 0.8348, 0.0855], ["S", "9b", 0.1726, 0.8274, 0.5735]], "relaxed_in": "r²SCAN", "starting_structure": "a calculated one from the Alexandria database"}, "values": {"largest_r_pm_per_V": 4.48, "largest_n3r_pm_per_V": 83.2, "largest_n3r_over_the_permittivity_along_the_field_pm_per_V": 6.0, "of_the_largest_r": {"light_polarised": "along c", "field": "along c", "electrons_part_pm_per_V": 5.19, "ions_part_pm_per_V": -0.71, "clamped_permittivity_along_the_field": 13.9, "vibrations_that_give_most": [{"frequency_cm-1": 83, "part_pm_per_V": -1.41, "kinetic_energy": "84% on Cu"}, {"frequency_cm-1": 227, "part_pm_per_V": 0.93, "kinetic_energy": "64% on S and 28% on Y"}, {"frequency_cm-1": 202, "part_pm_per_V": -0.72, "kinetic_energy": "61% on S, 24% on Sc and 13% on Y"}]}, "r_pm_per_V": {"r33": -4.48, "r51": 1.91, "r22": -1.63, "r13": 1.27}, "electrons_parts_pm_per_V": {"r33": -5.19, "r51": 2.45, "r22": -2.15, "r13": 2.42}, "ions_parts_pm_per_V": {"r33": 0.71, "r51": -0.55, "r22": 0.52, "r13": -1.15}, "refractive_indices_for_light_polarised": {"across c": 2.664, "along c": 2.648}}, "ground_state": {"method": "r²SCAN", "program": "dft", "energy_above_hull_meV_per_atom": 65, "magnetic_order": "none"}, "notes_on_the_results": {"notes": ["The electrons' response keeps r²SCAN's own gap, which is about 1.3 eV on its k-mesh, though a mesh can miss the band edges. The cell is clamped, as above its acoustic resonances, so the part that a piezoelectric strain adds is left out.", "The product n³r is largest for about the same light and field as r.", "The ratio of n³r to the clamped permittivity along the field is largest for about the same light and field as r."]}, "run_times": {"this_property": ["r²SCAN DFPT Raman tensors and χ⁽²⁾ with their ground state (14 atoms, 3×3×3 k-mesh, 4×4×4 k-mesh for the density and further k-points of its own for the field's response): 2.4 min on 16 vCPUs (Intel Xeon).", "r²SCAN DFPT Γ-point phonons, permittivity and Born charges with their ground state (14 atoms, 4×4×4 k-mesh, further k-points of its own for the field's response): 87 s on 16 vCPUs (Intel Xeon).", "Together these used 61 vCPU-minutes."]}}